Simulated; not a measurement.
{"formula": "Cr3Rh4Ge", "space_group": "I4/mmm", "property": "electric field gradients and quadrupole couplings", "method": {"name": "r²SCAN", "program": "dft", "known_error": "In our tests on 74 crystals, none a known magnet or with a U, 83 quadrupole couplings lay typically 10% from the measured ones, but small ones can be far off, and in four salts with nearly degenerate d orbitals Fe's Mössbauer splittings were mostly 1.6 to 3 times too large."}, "notes": ["The gradients are for atoms at rest. Vzz is the tensor's principal value of largest size. A coupling is the size of eQVzz/h, for the isotope's tabulated quadrupole moment Q (Stone, IAEA, INDC(NDS)-0833, 2021). A site's number counts its element's sites in the structure's order.", "The gradients are those of the magnetic state, whose order, uneven filling of the orbitals or slight distortion can give a site a gradient or an asymmetry that the structure's symmetry forbids. Where it makes a site's atoms differ, the largest is given. An NQR line leaves out the hyperfine field of that order, which would split it.", "The remaining notes are on the crystal's structure and ground state.", "r²SCAN puts the magnetic metals Cr, Fe and Co too low in energy beside many of their compounds, so one that has been made can seem unstable, most of all where that element is among its competing phases.", "r²SCAN can give a metal moments that are too large, or that the real one lacks, and can choose the wrong order.", "r²SCAN's large moments on Cr made several metals' volumes over 5% too large in our tests."], "caution": "Some of these results are doubtful; see the notes after them.", "values": {"sites": {"Cr1": {"Vzz_1e21_V_per_m2": -0.95, "asymmetry": 0.0, "Vzz_axis": "along c", "isotope": "53Cr", "quadrupole_coupling_size_MHz": 3.45, "highest_NQR_line_MHz": 1.73}, "Cr2": {"Vzz_1e21_V_per_m2": -0.99, "asymmetry": 0.0, "Vzz_axis": "along c", "isotope": "53Cr", "quadrupole_coupling_size_MHz": 3.59, "highest_NQR_line_MHz": 1.8}, "Rh": {"Vzz_1e21_V_per_m2": -3.2, "asymmetry": 0.88}, "Ge": {"Vzz_1e21_V_per_m2": 0.35, "asymmetry": 0.0, "isotope": "73Ge", "quadrupole_coupling_size_MHz": 1.66, "highest_NQR_line_MHz": 0.277}}}, "structure": {"cell": {"a": 3.917, "c": 14.227}, "sites": [["Cr", "2a", 0, 0, 0], ["Cr", "4e", 0, 0, 0.2512], ["Rh", "8g", 0, 0.5, 0.1218], ["Ge", "2b", 0, 0, 0.5]], "relaxed_in": "r²SCAN", "starting_structure": "a calculated one from the Alexandria database"}, "ground_state": {"method": "r²SCAN", "program": "dft", "energy_above_hull_meV_per_atom": 7, "magnetic_order": "antiferromagnetic"}, "notes_on_the_results": {"notes": ["By Löwdin's projections, Cr1's d orbitals hold 4.93 electrons, and dxy + dx²−y² − (dxz + dyz)/2 − dz² is 0.00, with z along the axis of Vzz; Cr2's d orbitals hold 4.91 electrons, and dxy + dx²−y² − (dxz + dyz)/2 − dz² is +0.03, with z along the axis of Vzz. These counts move charge from anions to cations, so they compare only between sites with like neighbours, and to about 0.03 electron. A positive imbalance makes Vzz more positive, but uneven p orbitals, which aren't counted, often outweigh it.", "At Rh and Ge, a coarser mesh of k-points may change the gradient by up to a quarter, or by 0.04 × 10²¹ V/m² where it is small.", "Where the asymmetry is near 1, Vzz's sign and axis say little."]}, "run_times": {"this_property": ["r²SCAN single point with electric field gradients, 2 runs (16 atoms, spin-polarised): 21 s (392 k-points) and 30 s (864 k-points) on 16 vCPUs (AMD EPYC).", "r²SCAN single point (16 atoms, 392 k-points, spin-polarised): 29 s on 16 vCPUs (AMD EPYC).", "Together these used 21 vCPU-minutes."]}}